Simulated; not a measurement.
{"formula": "La2Sc2CBi2", "space_group": "I4/mmm", "property": "plasma frequency and Fermi velocity", "method": {"name": "r²SCAN+rVV10", "program": "The DFT code and BoltzTraP2 26.3.1", "known_error": "In our tests on 28 metals, its plasma frequencies missed the measured ones by 13% in the median and were mostly too high, most of all in the magnets Fe and FeSn, at 1.7 and 2.6 times the measured."}, "notes": ["BoltzTraP2 interpolated the bands from 712 irreducible k-points. The sums over the Fermi surface are at 300 K, without spin–orbit coupling. The plasma frequency is Drude's, unscreened. All electrons are taken to have one mean free path λ, which isn't calculated. Correlations that make electrons heavier are left out.", "These are the figures of the magnetic order that is given, and can change much with that order."], "caution": "The crystal's structure or ground state is in some doubt; see the notes after the results.", "structure": {"cell": {"a": 4.63, "c": 16.652}, "sites": [["La", "4e", 0, 0, 0.1616], ["Sc", "4c", 0, 0.5, 0], ["C", "2a", 0, 0, 0], ["Bi", "4e", 0, 0, 0.3699]], "relaxed_in": "r²SCAN+rVV10", "starting_structure": "a calculated one from the Alexandria database"}, "values": {"plasma_frequency_eV": 2.52, "rms_fermi_velocity_1e5_m_per_s": 3.19, "resistivity_times_mean_free_path_1e-16_ohm_m2": 27.5, "lowest_plasma_frequency_eV": 2.27, "highest_plasma_frequency_eV": 2.63, "resistivity_times_mean_free_path_along_best_axis_1e-16_ohm_m2": 26.5, "resistivity_times_mean_free_path_along_worst_axis_1e-16_ohm_m2": 29.6, "spin_polarisation_of_current_percent": 8}, "ground_state": {"method": "r²SCAN+rVV10", "program": "dft", "energy_above_hull_meV_per_atom": 0, "magnetic_order": "ferromagnetic", "kind_of_order_is_decided_in_this_method": false}, "notes_on_the_results": {"notes": ["The plasma frequency is 2.63 eV in the ab plane and 2.27 along c, with a root mean square of 2.52.", "The resistivity times λ is 26.5 × 10⁻¹⁶ Ω m² in the ab plane and 29.6 along c, with a harmonic mean of 27.5.", "The mean plasma frequency is 1.85 eV for the majority spin and 1.71 eV for the minority spin, which add in squares. In these sums the two spins have 0.32 and 0.29 states per eV and atom, with root-mean-square velocities of 3.24 and 3.13 × 10⁵ m/s. With one relaxation time, the current's spin polarisation is 8%, in favour of the majority spin.", "The remaining notes are on the crystal's structure and ground state.", "The magnetic order is undecided, since a rougher run with opposed spins, which are slight within the atomic spheres, ended near or below parallel spins and wasn't followed up. DFT often gives a metal weak moments that the real one lacks, so this one's may not be real."]}, "run_times": {"this_property": ["r²SCAN+rVV10 single point with band energies, 7 runs (7 atoms, 512 k-points, spin-polarised): from 17 s (bands at 48 k-points) to 48 s (bands at 712 k-points) on 16 vCPUs (AMD EPYC), summing to 3.0 min.", "BoltzTraP2, band interpolation and Boltzmann transport, 4 runs (7 atoms, 13 bands): from 4 s (48 irreducible k-points) to 9 s (712 irreducible k-points) on 4 vCPUs (AMD EPYC), summing to 21 s.", "Together these used 49 vCPU-minutes."]}}